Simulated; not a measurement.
{"formula": "LiCuScF6", "space_group": "P4_2nm", "property": "effective masses", "method": {"name": "r²SCAN without spin–orbit coupling or phonons, as the bare bands' conductivity masses, averaged over each edge's carriers at 300 K", "program": "The DFT code and BoltzTraP2 26.3.1"}, "notes": ["A carrier's mass is the harmonic mean over directions.", "The distance to the next band is the least at one k-point, among the states within 0.1 eV of the edge.", "The masses are averaged over magnetic domains.", "The moments are held in their order, which a real crystal may have lost at 300 K. Another order, even of nearly the same energy, can halve or double a heavy mass.", "Values are capped at 50 mₑ. A heavier mass is only rough, and the interpolation's noise can make it far too light.", "The remaining notes are on the crystal's structure and ground state.", "r²SCAN can choose the wrong magnetic order, or give one to a crystal that really has none."], "caution": "Some of these results are doubtful; see the notes after them.", "values": {"electron_mass_mₑ": "over 50", "electron_masses_by_direction_mₑ": {"in the ab plane": "over 50", "along c": "over 50"}, "electron_density_of_states_mass_mₑ": 27, "effective_density_of_conduction_states_at_300_K_per_cm3": 3.6e+21, "distance_to_the_next_conduction_band_of_its_spin_eV": 0.0, "hole_mass_mₑ": "over 50", "hole_masses_by_direction_mₑ": {"in the ab plane": "over 50", "along c": "over 50"}, "hole_density_of_states_mass_mₑ": 43, "effective_density_of_valence_states_at_300_K_per_cm3": 7e+21, "distance_to_the_next_valence_band_of_its_spin_eV": 0.0}, "structure": {"cell": {"a": 4.654, "c": 9.497}, "sites": [["Li", "2a", 0, 0, 0], ["Cu", "2a", 0, 0, 0.326], ["Sc", "2a", 0, 0, 0.6582], ["F", "4c", 0.2002, 0.2002, 0.4983], ["F", "4c", 0.1979, 0.1979, 0.1585], ["F", "4c", 0.2092, 0.2092, 0.8218]], "relaxed_in": "r²SCAN", "starting_structure": "a calculated one from the Alexandria database"}, "ground_state": {"method": "r²SCAN", "program": "dft", "energy_above_hull_meV_per_atom": 30, "magnetic_order": "antiferromagnetic"}, "notes_on_the_results": {"notes": ["Electrons: 250 mₑ in the ab plane and 56 along c, with a harmonic mean of 120. Their density-of-states mass, with all bands and valleys, is 27.4 mₑ. At the edge's own wavevector, the next band of its spin lies 0.05 eV higher. Among the states within 0.1 eV of the edge, that vertical distance falls to zero.", "Holes: 930 mₑ in the ab plane and 1100 along c, with a harmonic mean of 990. Their density-of-states mass, with all bands and valleys, is 42.5 mₑ. At the edge's own wavevector, the next band of its spin lies 0.01 eV lower. Among the states within 0.1 eV of the edge, that vertical distance falls to zero.", "The gap of these bands, 1.16 eV, is well under HSE06's, 4.54, but HSE06 can overstate the gaps of such compounds, so either may be the nearer.", "The magnetic cell is twice as large as the crystal's primitive cell. That folds the bands, so the next band can be the same one, brought from another wavevector.", "The remaining notes are on the crystal's structure and ground state.", "Without a U, the gap in r²SCAN of a compound with moments on an open d shell can be several times too narrow."], "on_the_method": {"known_error": "We have no test on magnets or on bands as narrow as its electrons' and holes', whose masses depend strongly on the functional, and whose real carriers often hop as small polarons."}}, "run_times": {"this_property": ["r²SCAN single point with band energies, 4 runs (36 atoms, 96 k-points, spin-polarised): from 2.0 min (bands at 40 k-points) to 9.5 min (bands at 320 k-points) on 16 vCPUs (Intel Xeon), summing to 20 min.", "BoltzTraP2, band interpolation and Boltzmann transport (36 atoms, 8 bands, 53 irreducible k-points): 3 s on 4 vCPUs (Intel Xeon).", "Together these used 5.5 vCPU-hours."]}}